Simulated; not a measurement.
{"formula": "GeTeSe", "space_group": "Immm", "property": "Seebeck coefficient against doping and temperature", "of": {"carriers": "electrons"}, "method": {"name": "Boltzmann equation at a constant relaxation time, on r²SCAN's bands with spin–orbit coupling and without rVV10", "program": "The DFT code and BoltzTraP2 26.3.1", "known_error": "In our tests on six undoped semimetals at 300 K, it had the wrong sign in four, and missed the measured coefficients by 9 to 177 μV/K. In later tests with the DFT code on ScAs and WSi₂, whose bands overlap by over 1 eV, it had the right signs, and missed their small coefficients by up to 7 μV/K. Our only test on a doped crystal whose bands overlap by over 0.1 eV in r²SCAN was Cu₃SbSe₄, which is really a semiconductor, and there it missed measured coefficients by up to 340 μV/K."}, "notes": ["BoltzTraP2 interpolated the bands from 728 k-points that symmetry leaves distinct, and misses further points near the edges by about 2 meV.", "Each mass is that of one parabolic band with as many electrons and the same conductivity or Seebeck coefficient. Those are of the electrons alone, and count the undoped crystal's own among them.", "The values without an axis are for grains of all orientations side by side.", "While one sign of carrier conducts, the coefficient depends on how the relaxation time changes with energy, and not on its length. The second set of values has scattering in proportion to the density of states, which in doped crystals missed measurements by more, nearly always falling short, and sometimes had the wrong sign. Among undoped semimetals it had the measured sign in CoSi, NbP, NbAs, TaAs and ScAs, but on r²SCAN's bands not in Fe₂VAl.", "Doping only moves the Fermi level in the static crystal's bands, which is crude at 10²¹ per cm³. Phonon drag and polarons are left out, and whether the crystal can be so doped or so heated isn't calculated."], "caution": "Some of these results are doubtful; see the notes after them.", "values": {"net_doping_per_cm3": [1e+18, 1e+19, 1e+20, 1e+21], "seebeck_coefficient_microvolt_per_K": {"300 K": [6, 5, 3, -13], "600 K": [6, 6, 3, -25], "900 K": [4, 3, 0, -33]}, "seebeck_coefficient_with_scattering_by_density_of_states_microvolt_per_K": {"300 K": [8, 8, 6, -7], "600 K": [22, 22, 19, -7], "900 K": [26, 26, 24, -1]}, "seebeck_coefficient_by_axis_microvolt_per_K": {"a": {"300 K": [18, 18, 16, -3], "600 K": [31, 30, 28, -6], "900 K": [38, 38, 35, -5]}, "b": {"300 K": [-18, -18, -21, -22], "600 K": [-34, -34, -37, -43], "900 K": [-50, -51, -52, -62]}, "c": {"300 K": [-11, -11, -12, -23], "600 K": [-31, -32, -33, -44], "900 K": [-54, -54, -54, -62]}}, "conductivity_over_relaxation_time_1e18_per_ohm_m_s": {"300 K": [57, 57, 57, 64], "600 K": [61, 61, 61, 67], "900 K": [66, 66, 66, 72]}, "conductivity_over_relaxation_time_by_axis_1e18_per_ohm_m_s": {"a": {"300 K": [100, 100, 100, 91], "600 K": [110, 110, 110, 98], "900 K": [120, 120, 120, 110]}, "b": {"300 K": [26, 27, 27, 42], "600 K": [29, 29, 30, 42], "900 K": [31, 31, 32, 43]}, "c": {"300 K": [42, 42, 43, 58], "600 K": [43, 43, 44, 60], "900 K": [45, 45, 46, 63]}}, "undoped_seebeck_coefficient_microvolt_per_K": {"300 K": 6, "600 K": 6, "900 K": 4}, "undoped_seebeck_coefficient_with_scattering_by_density_of_states_microvolt_per_K": {"300 K": 8, "600 K": 22, "900 K": 26}, "undoped_seebeck_coefficient_by_axis_microvolt_per_K": {"a": {"300 K": 18, "600 K": 31, "900 K": 38}, "b": {"300 K": -18, "600 K": -34, "900 K": -50}, "c": {"300 K": -11, "600 K": -31, "900 K": -54}}, "undoped_conductivity_over_relaxation_time_1e18_per_ohm_m_s": {"300 K": 57, "600 K": 61, "900 K": 66}, "undoped_conductivity_over_relaxation_time_by_axis_1e18_per_ohm_m_s": {"a": {"300 K": 100, "600 K": 110, "900 K": 120}, "b": {"300 K": 26, "600 K": 29, "900 K": 31}, "c": {"300 K": 42, "600 K": 43, "900 K": 45}}, "undoped_carriers_of_each_sign_per_cm3": {"300 K": 4e+20, "600 K": 4.6e+20, "900 K": 5.5e+20}, "fermi_level_above_the_conduction_band_bottom_eV": {"300 K": [0.34, 0.34, 0.35, 0.47], "600 K": [0.34, 0.34, 0.35, 0.47], "900 K": [0.33, 0.33, 0.34, 0.46]}, "conductivity_mass_in_electron_masses": {"300 K": [0.34, 0.34, 0.35, 0.52], "600 K": [0.38, 0.38, 0.39, 0.54], "900 K": [0.43, 0.43, 0.44, 0.56]}, "seebeck_mass_in_electron_masses": {"300 K": [0.65, 0.65, 0.68, 0.84], "600 K": [0.7, 0.71, 0.73, 0.94], "900 K": [0.79, 0.79, 0.81, 1.0]}, "highest_power_factor_over_relaxation_time_1e10_W_per_m_K2_s": {"300 K": 1.1, "600 K": 4.3, "900 K": 8.0}, "doping_at_that_power_factor_per_cm3": {"300 K": 1e+21, "600 K": 1e+21, "900 K": 1e+21}, "seebeck_coefficient_at_that_power_factor_microvolt_per_K": {"300 K": -13, "600 K": -25, "900 K": -33}, "overlap_of_these_bands_eV": 0.55}, "structure": {"cell": {"a": 3.752, "b": 7.76, "c": 12.373}, "sites": [["Ge", "4i", 0, 0, 0.1351], ["Te", "4g", 0, 0.2572, 0], ["Se", "4j", 0.5, 0, 0.2585]], "relaxed_in": "r²SCAN+rVV10", "starting_structure": "a calculated one from the Alexandria database"}, "ground_state": {"method": "r²SCAN+rVV10", "program": "dft", "energy_above_hull_meV_per_atom": 65, "magnetic_order": "none"}, "notes_on_the_results": {"notes": ["The undoped crystal's own electrons and holes change the coefficient by 10 μV/K or more up to 10²¹ per cm³ at 300 K, up to 10²¹ at 600 K and up to 10²¹ at 900 K, and the second set's often at heavier doping and lower temperature too. Those values, of which some even have their sign reversed, hang on the overlap, and on giving electrons and holes the same relaxation time. r²SCAN can close a real gap.", "The bands have an overlap of 0.55 eV, against an overlap of 0.65 eV without spin–orbit coupling. A narrow gap or an overlap can change much with the method, and these results with it.", "Within 0.3 eV of their bottom, the conduction bands have minima at Γ (one valley) and at a point near k = (0.12, 0.02, 0.03) (2 valleys, 0.04 eV higher). Here k is in the reciprocal axes of the conventional cell. Valleys with a barrier of under 15 meV between them count as one.", "If the real crystal has a gap, even HSE06 may leave it too narrow or closed, since the structure was relaxed without one, which can move the bonds that set it.", "The undoped values hang on the overlap, and the coefficient above all on the assumption that electrons and holes have the same relaxation time.", "The highest power factor is sought among the dopings of 10¹⁷ to 10²¹ per cm³ that give the coefficient the carriers' own sign, and leave the Fermi level within 0.5 eV of the overlap. At 300, 600 and 900 K it is still rising at one of those limits. At 300, 600 and 900 K its coefficient is under 100 μV/K in size, so the carriers' own conduction of heat would leave a poor thermoelectric."]}, "run_times": {"this_property": ["r²SCAN single point, 2 runs (6 atoms): 8 s (48 k-points) and 24 s (540 k-points) on 4 vCPUs (Intel Xeon).", "r²SCAN single point with band energies, 2 runs (6 atoms, 288 k-points): 8 s (bands at 192 k-points) and 24 s (bands at 645 k-points) on 16 vCPUs.", "r²SCAN single point with band energies, 2 runs (6 atoms, 288 k-points): 14 s (bands at 25 k-points) and 21 s (bands at 28 k-points) on 4 vCPUs (Intel Xeon).", "r²SCAN+SOC single point with band energies, 4 runs (6 atoms, 288 k-points): from 30 s (bands at 48 k-points) to 60 s (bands at 261 k-points) on 16 vCPUs (Intel Xeon), summing to 2.9 min.", "BoltzTraP2, band interpolation and Boltzmann transport (6 atoms, 5 bands, 728 irreducible k-points): 30 s on 4 vCPUs (AMD EPYC).", "BoltzTraP2, band interpolation and search for valleys (6 atoms, 5 bands, 728 irreducible k-points): 26 s on 4 vCPUs (AMD EPYC).", "Together these used 63 vCPU-minutes."]}}